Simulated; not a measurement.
{"formula": "Rb3K2PuO6", "space_group": "C2/m", "property": "magnetic ground state among collinear orders", "method": {"name": "r²SCAN+U (U = 1 eV on Pu)", "program": "dft", "known_error": "Our tests don't give its error for the magnetic order of a compound of Np or Pu, and it can choose the wrong order, or give one to a crystal that really has none."}, "notes": ["The moments are spins alone, and a site's is that within a sphere whose radius is about 0.4 of its atom's shortest bond.", "A label such as O1 counts that element's sites, in the structure's order.", "The values with spin–orbit coupling rest on a further run, with no atom moved and the spins started along c. All the others leave it out. A small change in an actinide's spin doesn't show that the coupling matters little.", "The moments on plutonium are the spins alone, without the orbital moment, which opposes the spin and is usually as large or larger. The real moments on plutonium, and their order, may be quite different, or they may vanish.", "With spin–orbit coupling a gap in r²SCAN+U is usually too narrow, so it needn't be nearer the real one than the gap without."], "caution": "Some of these results are doubtful; see the notes after them.", "values": {"magnetic_order": "ferromagnetic", "kind_of_order_is_decided_in_this_method": false, "net_moment_μB_per_formula_unit": 1.0, "magnetisation_T": 0.051, "site_moments_μB": {"Pu": 1.31, "O1": -0.09, "O2": -0.09}, "with_spin_orbit": {"sizes_of_spin_moments_μB": {"Pu": 1.19}, "net_spin_moment_μB_per_formula_unit": 0.97}, "without_it_on_the_same_k_points": {"sizes_of_spin_moments_μB": {"Pu": 1.31}, "net_spin_moment_μB_per_formula_unit": 1.0}, "list_of_orders": [{"order": "spins opposed in none of the Pu–Pu pairs at 6.50 Å and all at 6.58 Å", "energy_meV_per_magnetic_atom": -0.1}, {"order": "spins opposed in all of the Pu–Pu pairs at 6.50 Å and all at 6.58 Å", "energy_meV_per_magnetic_atom": -0.1}, {"order": "parallel spins", "energy_meV_per_magnetic_atom": 0}, {"order": "spins opposed in all of the Pu–Pu pairs at 6.50 Å and none at 6.58 Å", "energy_meV_per_magnetic_atom": 0.0}]}, "structure": {"cell": {"a": 6.552, "b": 11.216, "c": 6.583, "beta": 109.21}, "sites": [["Rb", "2a", 0, 0, 0], ["Rb", "4g", 0, 0.3256, 0], ["K", "4h", 0, 0.1656, 0.5], ["Pu", "2d", 0, 0.5, 0.5], ["O", "4i", 0.3133, 0, 0.6912], ["O", "8j", 0.1896, 0.3725, 0.6879]], "relaxed_in": "r²SCAN+U (U = 1 eV on Pu)", "starting_structure": "a calculated one from the Alexandria database"}, "ground_state": {"method": "r²SCAN+U", "program": "dft", "energy_above_hull_meV_per_atom": 0}, "notes_on_the_results": {"notes": ["By their coarse meshes of k-points, the list's energies can be several meV off.", "The lowest orders that were compared lie within 1 meV per magnetic atom of each other, so in this method the crystal would order only below about 10 K, if at all, unless other pairs of spins couple more strongly.", "The magnetic order is undecided, since the lowest states are too close to rank with confidence. One of them has opposed spins and no net moment, and the values are for another.", "This is the lowest state found from seven collinear starts. The list's distances and energies, per Pu, are from rougher runs with fewer k-points, on the structure relaxed from parallel spins. With the full k-points, and relaxed only where that promised a gain, the best other state lies within 0.1 meV per Pu of it. The list leaves out further states, from 0.0 up.", "The electrons with a U may settle in several states, and this is the lowest that a search found in this cell."]}}